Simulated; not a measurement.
{"title": "Dissociative adsorption, on bare monoclinic WO₃(001): Ti(NMe₂)₄ dissociates at its bond to NMe₂", "sort": "dissociative adsorption", "process": "Steps of this sort occur in chemical vapour and atomic layer deposition. These molecules and this surface are one of many combinations that were calculated for comparison, and need not be a working process.", "equation": "Ti(NMe₂)₄ → Ti(NMe₂)₃* + NMe₂*", "notation": "A star marks what is bound to the surface. NMe₂ is dimethylamido.", "surface": "bare monoclinic WO₃(001)", "molecules": ["Ti(NMe₂)₄, tetrakis(dimethylamido)titanium (TDMAT)"], "series": [{"series": "on several surfaces: Ti(NMe₂)₄ dissociates at its bond to NMe₂", "what_changes": "the surface", "here": "bare monoclinic WO₃(001)"}, {"series": "on bare monoclinic WO₃(001): M(NMe₂)₄ dissociates at its bond to NMe₂", "what_changes": "the central atom M", "here": "Ti"}, {"series": "on bare monoclinic WO₃(001): TiL₄ dissociates at its bond to L", "what_changes": "the ligand L", "here": "NMe₂"}], "method": {"slab": "The slab was cut from the bulk crystal, with 4 layers of octahedra, of which the lowest 2 are held. Half of the outer W keep their upright O. Its back is bare and relaxed. The cell has r²SCAN+rVV10's own lattice constants. The crystal's relaxed lattice is up to 2.5% from the measured one (Acta Cryst. B 25, 1420), and the slab's W planes lie 3 to 4% further apart than in that relaxed crystal. For this record DFT relaxed all but the 64 held atoms of the slab's 128 (W₃₂O₉₆), in a periodic cell of 10.42 by 10.42 Å at 90° (1.08 nm²) that is 35 Å high.", "dft": "Plane-wave PAW DFT in our DFT code, with a cutoff of 540 eV (around which the plane waves fade out), a 2×2 mesh of k-points shifted from Γ by 0.5 and 0.5 of a step, Gaussian smearing of 0.01 eV and a dipole correction. Each gas is one molecule in a box, at the same cutoff. Structures were converged on r²SCAN+rVV10's own forces, to 0.03 eV/Å unless a doubt says otherwise, by our optimiser, in which a learned potential only chooses the next point. Each energy is then a single point with a search for lower electronic states, magnetic ones included. The values in HSE06-D3(BJ), rev-vdW-DF2 and RPBE are such single points on r²SCAN+rVV10's structures, and not those methods' own minima or saddles. RPBE has no dispersion term, so can put a state that dispersion binds, as it does a large adsorbed molecule, far too high.", "search": "Paths were searched with the potential PET-MAD (PET-MAD-S 1.6, learned from r²SCAN without spin), with D3(BJ) added. From 10 choices of reacting atoms it relaxed 336 poses with the bonds half made, tried to climb from 48 of them to saddles, and drove the bonds from 30 other starts, and found 31 paths, repeats included. The choices were of these sorts: with the molecule's Ti brought to an O atom bonded to one W, and its N to a W atom bonded to five O; with the molecule's Ti brought to an O atom bonded to two W, and its N to a W atom bonded to five O, across the bond between those; with the molecule's Ti brought to an O atom bonded to two W, and its N to a W atom bonded to five O. A second learned potential made 185 further searches for saddles and relaxed 200 poses of the adsorbed gas. 3 of the lowest paths were then tried in DFT. A path, or another reaction altogether, may exist. For the product, DFT also began from a like step's form, with this step's elements put in and relaxed on a learned potential.", "warnings": "The optimiser's points go through the program's interface for dynamics, which can warn of a trajectory's energy whenever the search jumps to an unrelated structure. A real change of electronic state at a given structure shows against its single point, and is then listed as a doubt."}, "known_errors": ["This sort of step missed our check against measurements. Against 2 measured activation energies of water's and methanol's sticking on Si(001), with zero-point terms added, r²SCAN+rVV10 was off by 0.45 eV on average (123% of their mean size), and too low in each. On the same structures the error was 0.27 eV (74%) in HSE06-D3(BJ), 0.33 eV (92%) in rev-vdW-DF2, 0.15 eV (40%) in RPBE. An apparent activation energy of sticking is only a rough measure of the saddle's energy from the gas. No precursor was checked.", "In 97 random steps of this kind, searched with one potential, a second search with twice the tries found a path more than 0.1 eV lower, or one with no barrier, in 16, where barriers averaged 0.9 eV. Three slower ones hadn't ended, and neither search can find a mechanism that wasn't among its routes.", "On our structures, mostly of non-metals, VASP's single points repeated 133 of r²SCAN+rVV10's barriers to 0.008 eV on average (1% of their mean size), and 159 reaction energies to 0.012 eV (1%). A finer k-mesh moved such values by under 0.01 eV on average (under 1%), and by 0.17 eV at most.", "Energies are electronic ones, extrapolated to no smearing, with no zero-point, thermal or entropy terms and no spin–orbit coupling. They hold for this slab and coverage, and the slab's size wasn't varied for this case."], "doubts": ["Some of these results are doubtful; see the notes after them."], "reacting_bonds": {"where_the_product's_search_began": "with the molecule's Ti brought to an O atom bonded to one W, and its N to a W atom bonded to five O", "bonds_to_form": ["Ti129–O127", "N131–W110"], "bonds_to_break": ["Ti129–N131"]}, "outcome": "No path for this step was found, so the barrier is unknown. One search ended thus: “The search hadn't ended after 540 DFT calculations.” The surface after the step is the product that the potential put first, relaxed by DFT. The lowest product found is another.", "values": [{"quantity": "barrier", "definition": "No path was found.", "eV": null}, {"quantity": "adsorption energy, with the surface already a radical", "definition": "The energy of the adsorbed complex less that of the reactants apart. In that state the surface already has unpaired spins, so the gas isn't merely adsorbed. Only places near the reacting sites were searched.", "eV": {"r²SCAN+rVV10": -1.8, "HSE06-D3(BJ)": -1.64, "rev-vdW-DF2": -1.51, "RPBE": 0.32}, "agreement": "The slab's 3 methods with dispersion agree on the sign, and span 0.29 eV, or 16% of r²SCAN+rVV10's value. RPBE, without dispersion, has the opposite sign to r²SCAN+rVV10."}, {"quantity": "reaction energy", "definition": "The energy of the surface after the step less that of the reactants apart. It's negative where the step releases energy.", "eV": {"r²SCAN+rVV10": -1.73, "HSE06-D3(BJ)": -1.41, "rev-vdW-DF2": -1.39, "RPBE": 1.04}, "agreement": "The slab's 3 methods with dispersion agree on the sign, and span 0.34 eV, or 20% of r²SCAN+rVV10's value. RPBE, without dispersion, has the opposite sign to r²SCAN+rVV10."}, {"quantity": "reaction energy to the lowest product found", "definition": "The same equation's energy, to the lowest product found, which DFT relaxed from a form that this or a like step had reached. This case's series take this value. In it W110 is bonded to O114, O94, O103, O111, N131 and O119; O113 is bonded to W109, W115 and Ti129; O125 is bonded to W118 and Ti129; O127 is bonded to W115 and Ti129; Ti129 is bonded to N149, O127, O125, N158, N140 and O113; N131 is bonded to C130, C132 and W110. It's the lower of the two in r²SCAN+rVV10, but in RPBE the product of the plain reaction energy lies lower.", "eV": {"r²SCAN+rVV10": -2.68, "HSE06-D3(BJ)": -1.4, "rev-vdW-DF2": -1.85, "RPBE": 2.87}, "agreement": "The slab's 3 methods with dispersion agree on the sign, and span 1.28 eV, or 48% of r²SCAN+rVV10's value. RPBE, without dispersion, has the opposite sign to r²SCAN+rVV10."}], "notes": ["HSE06-D3(BJ)'s values are less sure, since the program warned of the surface before the step, the adsorbed complex and the surface after the step (dispersion reference change, gap may close)."], "states": {"about": "All of these are r²SCAN+rVV10's, unless a key names another method. An atom's number is its place in the cell, and a bonded neighbour is any atom within about 1.3 times the sum of the covalent radii, which at a saddle can be a mere contact. Energies count from the surface before the step, with any arriving gas far away. Atoms' moments are Hirshfeld's. A slab's gap and edges are those of the whole thin slab at its k-points, surface states and underside included, so they aren't the material's own. Those points omit Γ, so they can overstate even the slab's gap, and serve only to compare states. Where a molecule has no bound empty level, its LUMO is a state of its box. The dipole is the whole cell's, and is positive where its positive end is on top.", "in_order": [{"state": "the surface before the step", "is": "a minimum", "bonded_neighbours_Å": {"W110": "O94 1.73, O111 1.85, O119 1.86, O103 1.90, O114 1.92", "O127": "W115 1.69"}, "bader_charges_e": {"W110": 3.13, "O127": -0.79}, "gap_eV": {"r²SCAN+rVV10": 2.05, "HSE06-D3(BJ)": 2.95}, "band_edges_from_the_vacuum_eV": {"r²SCAN+rVV10": {"highest_filled": -8.37, "lowest_empty": -6.32}, "HSE06-D3(BJ)": {"highest_filled": -9.12, "lowest_empty": -6.17}}, "dipole_e_Å": -0.01}, {"state": "the arriving gas", "is": "a molecule of TiC₈H₂₄N₄", "lengths_Å": {"Ti129–N131": 1.91}, "bonded_neighbours_Å": {"Ti129": "N140 1.91, N149 1.91, N158 1.91, N131 1.91", "N131": "C132 1.44, C130 1.45, Ti129 1.91"}, "bader_charges_e": {"Ti129": 2.07, "N131": -1.22}, "homo_lumo_gap_eV": {"r²SCAN+rVV10": 3.46, "HSE06-D3(BJ)": 4.55}}, {"state": "the adsorbed complex", "is": "a minimum off the path, the lowest that was found with the gas whole, which may lie at another site", "energy_eV": -1.8, "lengths_Å": {"Ti129–N131": 1.9, "Ti129–O125": 2.04, "Ti129–W118": 3.76}, "bonded_neighbours_Å": {"W118": "O125 1.75, O124 1.90, O119 1.91, O104 1.91, O101 1.92, O100 2.19", "O125": "W118 1.75, Ti129 2.04", "Ti129": "N149 1.88, N131 1.90, N158 2.03, N140 2.03, O125 2.04", "N131": "C132 1.45, C130 1.45, Ti129 1.90"}, "bader_charges_e": {"W118": 3.15, "O125": -1.04, "Ti129": 2.12, "N131": -1.19, "sum over the atoms from the gas": 0.9}, "moments_muB": {"cell": 0.0, "N158": 0.45, "N140": 0.34, "W117": -0.12, "W118": -0.12}, "gap_eV": {"r²SCAN+rVV10": 0.05, "HSE06-D3(BJ)": 0.32}, "dipole_e_Å": 1.3, "other_bonds_since_the_reactants": "O125–Ti129 formed"}, {"state": "the surface after the step", "is": "a minimum", "energy_eV": -1.73, "lengths_Å": {"Ti129–O127": 1.93, "N131–W110": 2.06, "Ti129–N131": 4.91}, "bonded_neighbours_Å": {"W110": "O94 1.81, O103 1.85, O114 1.88, O119 1.97, O111 1.99, N131 2.06", "O127": "W115 1.79, Ti129 1.93", "Ti129": "N149 1.88, N140 1.88, N158 1.89, O127 1.93", "N131": "C132 1.44, C130 1.44, W110 2.06"}, "bader_charges_e": {"W110": 3.12, "O127": -1.1, "Ti129": 2.08, "N131": -1.13, "sum over the atoms from the gas": 0.52}, "gap_eV": {"r²SCAN+rVV10": 0.22, "HSE06-D3(BJ)": 0.69}, "band_edges_from_the_vacuum_eV": {"r²SCAN+rVV10": {"highest_filled": -4.74, "lowest_empty": -4.52}, "HSE06-D3(BJ)": {"highest_filled": -5.17, "lowest_empty": -4.49}}, "dipole_e_Å": 1.06}]}, "structures": {"about": "Positions in Å of the reacting groups and the atoms that hold them, with the vacuum along +z. The slab is periodic in its plane, so two bonded atoms may be printed a cell apart. The minima and saddles are r²SCAN+rVV10's.", "the surface before the step": "O94 9.45 0.55 17.74; O103 8.31 2.32 19.68; W110 9.50 0.85 19.43; O111 10.89 2.06 19.65; O114 8.05 -0.19 20.11; W115 12.02 3.58 20.18; O119 10.61 -0.51 20.06; O127 11.75 3.50 21.85", "the surface after the step": "O94 9.46 0.75 17.78; O103 8.29 2.46 19.65; W110 9.35 0.94 19.58; O111 10.97 2.11 19.65; O114 7.90 -0.23 19.82; W115 12.11 3.47 19.97; O119 10.58 -0.57 19.89; O127 11.94 3.67 21.74; Ti129 12.37 4.50 23.44; C130 9.53 -0.18 22.47; N131 9.44 1.00 21.64; C132 9.42 2.18 22.46; H133 9.41 -1.09 21.89; H134 10.50 -0.23 22.98; H135 8.75 -0.15 23.24; H136 9.39 3.08 21.84; H137 10.31 2.22 23.09; H138 8.54 2.18 23.12; C139 11.46 7.09 24.63; N140 11.18 5.90 23.85; C141 9.86 5.92 23.25; H142 10.76 7.17 25.47; H143 12.47 7.06 25.02; H144 11.35 7.99 24.01; H145 9.68 5.02 22.65; H146 9.75 6.80 22.59; H147 9.07 5.98 24.00; C148 12.96 1.96 24.33; N149 12.14 3.11 24.68; C150 11.27 2.88 25.81; H151 13.59 2.18 23.46; H152 12.34 1.09 24.06; H153 13.62 1.66 25.16; H154 10.67 3.76 26.00; H155 10.59 2.03 25.62; H156 11.85 2.64 26.71; C157 14.44 6.31 22.82; N158 14.13 5.14 23.61; C159 15.26 4.69 24.40; H160 13.56 6.65 22.25; H161 14.75 7.16 23.44; H162 15.27 6.11 22.12; H163 14.98 3.83 25.01; H164 16.10 4.40 23.75; H165 15.61 5.49 25.07"}, "notes_on_the_results": {"doubts": ["In the adsorbed complex the surface's own atoms have moments of 1.1 μB in all, where they had almost none. So an electron has already passed, or a bond has opened, and any value that counts from that state isn't from the unreacted gas.", "The program warned of the lowest product in HSE06-D3(BJ) (dispersion reference change)."]}, "run_times": ["search for the step's paths with the learned potential PET-MAD and D3(BJ), 2 runs (165 atoms): 8,070 to 11,221 s each on 16 vCPUs (Intel Xeon).", "first guesses at the step's saddles with the learned potential PET-MAD and D3(BJ), 2 runs (165 atoms): 966 to 1,033 s each on 16 vCPUs (AMD EPYC).", "searches for saddles and their ends with a learned potential, and not DFT, 6 runs (165 atoms): 28 to 385 s each on one shared H100.", "turning groups about their bonds, with no energies, 2 runs: 2 to 4 s each on 4 vCPUs (AMD EPYC, Intel Xeon).", "relaxations with a learned potential, and not DFT, 3 runs (165 atoms): 40 to 71 s each on one shared H100.", "checks of the proposed structures with the learned potential PET-MAD and D3(BJ), 3 runs (165 atoms): 51 to 689 s each on 8 vCPUs (AMD EPYC, Intel Xeon).", "r²SCAN+rVV10 relaxation in our DFT code, with the learned potential PET-MAD choosing the steps, 23 runs (128 to 165 atoms): 94 to 6,223 s each on 16 vCPUs (AMD EPYC, AMD EPYC 9755, Intel Xeon).", "r²SCAN+rVV10 single point in our DFT code, with a search for lower electronic states, 22 runs (128 to 165 atoms): 437 to 5,562 s each on 16 vCPUs (AMD EPYC, AMD EPYC 9755, Intel Xeon, Intel Xeon 6975P-C, Intel Xeon Platinum 8259CL).", "r²SCAN+rVV10 relaxation of a molecule in our DFT code, with the learned potential PET-MAD choosing the steps (37 atoms): 52 s on 16 vCPUs (AMD EPYC).", "r²SCAN+rVV10 single point of a molecule in our DFT code, with a search for lower electronic states (37 atoms): 44 s on 16 vCPUs (AMD EPYC).", "r²SCAN+rVV10 search for saddles and their ends in our DFT code, with the learned potential PET-MAD choosing the steps, 2 runs (165 atoms): 24,051 to 32,061 s each on 16 vCPUs (AMD EPYC, Intel Xeon).", "search for the lowest product with the learned potential PET-MAD and D3(BJ) (165 atoms): 858 s on 16 vCPUs (Intel Xeon).", "rev-vdW-DF2 single point in our DFT code, with a search for lower electronic states, 5 runs (128 to 165 atoms): 126 to 1,865 s each on 16 vCPUs (AMD EPYC, Intel Xeon, Intel Xeon 6975P-C).", "RPBE single point in our DFT code, with a search for lower electronic states, 5 runs (128 to 165 atoms): 144 to 746 s each on 16 vCPUs (AMD EPYC, AMD EPYC 9755, Intel Xeon, Intel Xeon 6975P-C).", "HSE06-D3(BJ) single point in our DFT code, with a search for lower electronic states, 5 runs (128 to 165 atoms): 37 to 63 s each on one H100.", "rev-vdW-DF2 single point of a molecule in our DFT code, with a search for lower electronic states (37 atoms): 24 s on 16 vCPUs (AMD EPYC).", "RPBE single point of a molecule in our DFT code, with a search for lower electronic states (37 atoms): 13 s on 16 vCPUs (AMD EPYC).", "HSE06-D3(BJ) single point of a molecule in our DFT code, with a search for lower electronic states (37 atoms): 13 s on one H200.", "r²SCAN+rVV10 force constants by finite differences in our DFT code, 5 runs (37 to 165 atoms): 480 to 18,682 s each on 16 vCPUs (AMD EPYC, Intel Xeon)."]}